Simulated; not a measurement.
{"formula": "AgCuF6", "space_group": "P312", "property": "band gap and magnetic moments under pressure", "method": {"name": "r²SCAN, from cells of slightly less and more volume with the shape and atoms relaxed, at 0 K", "program": "dft", "known_error": "In our tests of r²SCAN on nine mostly stiff crystals without moments, the gap's dE/d ln V was on average 1.0 eV from the measured one and its dE/dP 7 meV per GPa, though a soft crystal's error per GPa can be many times that, and those tests say nothing of a magnet's slopes."}, "notes": ["The remaining notes are on the crystal's structure and ground state.", "r²SCAN can choose the wrong magnetic order, or give one to a crystal that really has none."], "caution": "Some of these results are doubtful; see the notes after them.", "structure": {"cell": {"a": 4.852, "c": 4.649}, "sites": [["Ag", "1a", 0, 0, 0], ["Cu", "1d", "1/3", "2/3", 0.5], ["F", "6l", 0.019, 0.3515, 0.2635]], "relaxed_in": "r²SCAN", "starting_structure": "a calculated one from the Alexandria database"}, "values": {"gap_slope_with_pressure_meV_per_GPa": 8.8, "gap_slope_with_log_volume_eV": -0.65, "least_direct_gap_slope_with_log_volume_eV": 0.04, "log_moment_slope_with_log_volume": -0.34, "hydrostatic_bulk_modulus_GPa": 73.7}, "ground_state": {"method": "r²SCAN", "program": "dft", "energy_above_hull_meV_per_atom": 12, "band_gap_eV": 0.75, "magnetic_order": "ferrimagnetic"}, "notes_on_the_results": {"notes": ["With 2% less and more volume (steps of 0.02 in ln V), and the shape and atoms relaxed, in the same magnetic order, the pressure changes by +1.56 and −1.39 GPa, which is a bulk modulus of 73.7 GPa. Each 1% of volume changes a by 0.43% and c by 0.15%.", "The r²SCAN gap changes by +13 meV when squeezed and by −13 meV when stretched, so dE/d ln V is −0.65 eV and dE/dP is 8.8 meV per GPa.", "The least direct gap changes by −2 meV when squeezed and by −1 meV when stretched, so its dE/d ln V is 0.04 eV and its dE/dP is −0.5 meV per GPa. The two sides differ, so that slope is rough.", "The integral of the spin density's size, which is 0.36 μB per atom, changes by +0.64% when squeezed and by −0.71% when stretched, so d ln m/d ln V is −0.34.", "A slope of under 1 eV in the volume is within the method's error, so even its sign is unsure.", "The remaining notes are on the crystal's structure and ground state.", "Another structure of this formula, one from Alexandria in space group R-3, lies 11 meV per atom below the crystal.", "Without a U, the gap in r²SCAN of a compound with moments on an open d shell can be several times too narrow."]}, "run_times": {"this_property": ["r²SCAN relaxation in a fixed cell, 5 runs (8 atoms, 8×8×8 k-mesh, spin-polarised): from 12 s (1 step) to 21 s (4 steps) on 16 vCPUs (AMD EPYC), summing to 81 s.", "r²SCAN single point with band energies, 3 runs (8 atoms, 8×8×8 k-mesh, bands at 55 k-points, spin-polarised): 33 to 36 s each on 4 vCPUs (AMD EPYC), summing to 1.7 min.", "Together these used 29 vCPU-minutes."]}}